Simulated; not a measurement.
{"formula": "Ba2MgHfSe5", "space_group": "Cmc2_1", "property": "surface energy and band edges", "of": {"face": "(0 1 0)", "termination": "half a plane of Se, with Mg at 1.09 Å beneath it as cut"}, "method": {"name": "r²SCAN+rVV10 on a slab, with HSE06 for the band edges that are marked so", "program": "dft", "known_error": "In our tests on ten faces, ionisation energies were on average 0.4 eV off in HSE06 and 0.8 in r²SCAN, and up to 1.1 and 1.7 too low (MgO), and seven faces' affinities 0.3 and 0.4 eV off on average, and up to 0.9 and 1.2; the surface energy is untested."}, "notes": ["The band edges are the crystal's own, and leave out the face's states in the gap.", "The cut leaves half of one plane on each side, and a face that ends in a whole plane can have very different values.", "The cut breaks 10.9 Ba–Se (3.16 to 3.63 Å) bonds per nm², for the two new faces together.", "The slab is bare and stoichiometric. A learned potential (PET-OMat) chose its cut and starting positions, from which r²SCAN+rVV10 relaxed it, with its middle held. A reconstruction may have been missed.", "The remaining notes are on the crystal's structure and ground state.", "The gap in r²SCAN+rVV10 is typically 20 to 30% too narrow, by our tests.", "With spin–orbit coupling a gap in r²SCAN+rVV10 is usually too narrow, so it needn't be nearer the real one than the gap without."], "caution": "Some of these results are doubtful; see the notes after them.", "structure": {"cell": {"a": 4.162, "b": 18.431, "c": 13.273}, "sites": [["Ba", "4a", 0, 0.1082, 0], ["Ba", "4a", 0, 0.1298, 0.3763], ["Mg", "4a", 0, 0.443, 0.2364], ["Hf", "4a", 0, 0.2113, 0.6659], ["Se", "4a", 0, 0.0653, 0.629], ["Se", "4a", 0, 0.2828, 0.0333], ["Se", "4a", 0, 0.3051, 0.3032], ["Se", "4a", 0, 0.3513, 0.6833], ["Se", "4a", 0, 0.4979, 0.9041]], "relaxed_in": "r²SCAN+rVV10", "starting_structure": "a calculated one from the Alexandria database", "slab": {"atoms": 54, "thickness_A": 27.6, "surface_cell": {"a": 4.16, "b": 13.27, "gamma": 90.0}}}, "values": {"surface_energy_J_per_m2": 0.64, "ionisation_energy_eV": 6.12, "electron_affinity_eV": 4.95, "ionisation_energy_hse06_eV": 6.51, "electron_affinity_hse06_eV": 4.88, "gap_at_face_eV": 0.1, "filled_surface_states_above_valence_top_eV": 1.07, "tensile_surface_stress_averaged_over_directions_N_per_m": 0.7, "outer_atoms_move_out_from_slab_middle_A": {"Se": 0.05}}, "ground_state": {"method": "r²SCAN+rVV10", "program": "dft", "energy_above_hull_meV_per_atom": 45, "magnetic_order": "none"}, "notes_on_the_results": {"notes": ["HSE06 was run on a mesh that is coarse for a slab with no gap, so its band edges are less sure.", "The values leave out spin–orbit coupling, which takes the crystal's gap from 1.17 to 1.06 eV, and can move both band edges.", "The remaining notes are on the crystal's structure and ground state.", "The ground state's band edges weren't searched for again with spin–orbit coupling, so its gap with that may be too wide."]}, "run_times": {"this_property": ["The learned potential PET-OMat, first guess at the structure, which DFT may not use (18 atoms): 9 s on 4 vCPUs (Intel Xeon).", "The learned potential PET-OMat, screening and relaxations of candidate slabs, 4 runs (at most 128 atoms): from 55 s (1 face) to 4.6 min (14 faces) on 16 vCPUs (Intel Xeon), summing to 7.9 min.", "r²SCAN+rVV10 single point, 25 runs: from 19 s (36 atoms, 10 k-points, cell with vacuum) to 13 min (108 atoms, 20 k-points, cell with vacuum) on 16 vCPUs, summing to 85 min.", "r²SCAN+rVV10 single point, 2 runs (18 atoms): 26 s (30 k-points) and 41 s (32 k-points) on 4 vCPUs.", "r²SCAN+rVV10 relaxation in a fixed cell, 9 runs (cell with vacuum): from 41 s (36 atoms, 8 k-points, 7 steps) to 13 min (144 atoms, 4 k-points, 9 steps) on 16 vCPUs, summing to 38 min.", "r²SCAN+rVV10 single point with band energies, 4 runs (cell with vacuum): from 2.8 min (54 atoms, 21 k-points, bands at 21 k-points) to 22 min (144 atoms, 6 k-points, bands at 9 k-points) on 16 vCPUs (Intel Xeon), summing to 42 min.", "r²SCAN+rVV10 single point with band energies, 2 runs (18 atoms, bands at 1 k-point): 23 s (20 k-points) and 36 s (40 k-points) on 4 vCPUs (Intel Xeon).", "HSE06 single point (18 atoms, 40 k-points): 58 s on 32 vCPUs (Intel Xeon).", "HSE06 single point, 2 runs (cell with vacuum): 5.6 min (36 atoms, 10 k-points) and 7.7 min (90 atoms, 2 k-points) on 16 vCPUs (Intel Xeon).", "Together these used 50 vCPU-hours.", "These runs were for 8 cuts of its faces together."]}}